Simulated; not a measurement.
{"guest": "Si", "face": "Cu(110)", "about": "Si on the face and between the atoms under it. That bears on whether it gathers at the face of a growing film of Cu, or is buried in it.", "coverage": "1 Si atom in the cell, or 1.8 on each nm²", "method": "Plane-wave PAW DFT in VASP 6.6.1, with its usual datasets at 450 eV. rev-vdW-DF2 made the structures, from the proposals of the learned potential PET-MAD. RPBE, BEEF-vdW and r²SCAN+rVV10 are single points on those, with all lengths scaled to each one's own lattice. The face is an ideal one, in a small cell with no other defect, and energies are electronic unless they say otherwise. The slab is Cu54, 10.1 Å thick with its lowest 18 atoms held, in a cell of 0.55 nm² by 23.7 Å. Its k-mesh is 3×3 for structures and 7×7 for energies, which are extrapolated from a Gaussian smearing of 0.2 eV, and have a dipole correction. The slab's runs have no spin, and each state was tested for a magnet from one start in rev-vdW-DF2. Against rev-vdW-DF2's, lengths are +2.0% in RPBE, +1.6% in BEEF-vdW, -1.0% in r²SCAN+rVV10. A depth is measured from the surface that a ball of radius 4 Å traces as it rolls over the film's nuclei. An atom is on the face where that is negative, shallow down to 2.15 Å, and deep from there to 4.3 Å.", "search": "PET-MAD relaxed 111 starts of the atom, on the face and under it, and found 3 minima that leave the other atoms on their sites. DFT relaxed the lowest few of each zone, and also started in up to three shallow holes where PET-MAD has no minimum. A zone's state is the lowest that ended there. Any structure in which whole planes of the film had slid was set aside, even if lower, since these values are for the unfaulted film.", "known_errors": ["Our check against measurements, mostly quoted ones, had only lone atoms in pure metals, with no halogen and only two on a lattice site. It added the interstitials' zero-point energies. For the deepest H's energy against the enthalpy of solution in the bulk, in 14 cases (H), rev-vdW-DF2 was off by a mean 0.11 eV (24% of their mean size), and by 21% in the changes between them, which met our mark. The first figure is 42% in RPBE, 52% in BEEF-vdW and 23% in r²SCAN+rVV10. For the face's state against the deepest, beside the enthalpy of segregation, in 15 cases (C, S, Si and H), rev-vdW-DF2 was off by a mean 0.29 eV (23% of their mean size), and by 56% in the changes between them, which missed our mark. The first figure is 25% in RPBE, 25% in BEEF-vdW and 30% in r²SCAN+rVV10. Those on a lattice site were off by 0.70 eV (50%) and 0.75 eV (79%), against measurements that we had marked beforehand as weak.", "In random samples, the differences between a case's states and tops moved by a mean 0.01 eV (1% of their mean size) and at most 0.10 eV, in 174 cases, with two more k-points each way in rev-vdW-DF2. Lone atoms' formation energies then moved by a mean 0.01 eV (1% of their mean size) and at most 0.14 eV, in 171 cases. The Bader charges' grid wasn't tested.", "Our DFT code, a second code with its own datasets, differed on the energies between states and tops by a mean 0.02 eV (1% of their mean size) and at most 0.14 eV, in 122 cases, and in r²SCAN+rVV10 by a mean 0.02 eV (1% of their mean size) and at most 0.15 eV, in 122 cases. It didn't repeat the formation energies.", "On lattice sites, a larger slab moved those differences in rev-vdW-DF2 by a mean 0.11 eV (13% of their mean size) and at most 0.53 eV, in 18 cases, and the formation energies by a mean 0.09 eV (5% of their mean size) and at most 0.59 eV, in 20 cases.", "Between the atoms, a larger slab moved those differences in rev-vdW-DF2 by a mean 0.08 eV (4% of their mean size) and at most 0.37 eV, in 9 cases, and the formation energies by a mean 0.05 eV (4% of their mean size) and at most 0.20 eV, in 9 cases.", "With three times the starts, on the same potential, 1 of 119 states and 1 of 15 tops were new or over 0.05 eV lower."], "states": {"on the face": {"formation_energy_eV": {"from": "solid Si", "rev-vdW-DF2": -0.27, "RPBE": -0.17, "BEEF-vdW": -0.06, "r²SCAN+rVV10": -0.39, "range": "0.33 eV, 148% of their mean size", "signs": "agree"}, "in_rev-vdW-DF2": {"depth_Å": -1.6, "height_over_the_clean_face's_outermost_atoms_Å": 1.07, "nearest_neighbours_Å": {"Cu": [2.38, 2.4, 2.4, 2.4, 2.4]}, "bader_charge_e": 0.14, "largest_move_of_a_film_atom_Å": 0.15, "strain_energy_of_the_film_without_its_guests_on_the_structures_mesh_eV": 0.13, "wavenumbers_cm-1": "156 254 256", "it_and_its_neighbours_Å": "Si 0.00 0.00 1.07; Cu 0.00 0.00 -1.31; Cu -2.11 0.59 0.09; Cu 2.11 -0.60 0.09; Cu 1.26 1.79 0.09; Cu -1.26 -1.79 0.09"}}, "shallow": "No minimum was found that leaves the other atoms on their sites. DFT's starts there ended 3 with one of the film's atoms moved by over 1.5 Å. The lowest structure at that depth, with one of the film's atoms moved by over 1.5 Å, lies +0.33 eV from the state on the face, in rev-vdW-DF2 on the structures' mesh.", "deep": "No minimum was found that leaves the other atoms on their sites. DFT's starts there ended 2 with one of the film's atoms moved by over 1.5 Å. The lowest structure at that depth, with one of the film's atoms moved by over 1.5 Å, lies +0.59 eV from the state on the face, in rev-vdW-DF2 on the structures' mesh."}, "run_times": ["rev-vdW-DF2 single points on a crystal at several volumes in VASP, 2 runs (1 to 2 atoms): 395 to 406 s each on 16 vCPUs (AMD EPYC).", "RPBE single points on a crystal at several volumes in VASP, 2 runs (1 to 2 atoms): 23 to 24 s each on 16 vCPUs (AMD EPYC).", "BEEF-vdW single points on a crystal at several volumes in VASP, 2 runs (1 to 2 atoms): 333 to 395 s each on 16 vCPUs (AMD EPYC).", "r²SCAN+rVV10 single points on a crystal at several volumes in VASP, 2 runs (1 to 2 atoms): 81 to 367 s each on 16 vCPUs (AMD EPYC).", "a search with the learned potential PET-MAD, 3 runs (54 to 55 atoms): 49 to 232 s each on 16 vCPUs (AMD EPYC, Intel Xeon).", "rev-vdW-DF2 relaxation of a slab in VASP, with the learned potential PET-MAD choosing the steps, 10 runs (54 to 55 atoms): 456 to 3,175 s each on 16 vCPUs (AMD EPYC, Intel Xeon).", "rev-vdW-DF2 single point on a slab in VASP, with Bader's charges by critic2, 2 runs (54 to 55 atoms): 1,151 to 1,208 s each on 16 vCPUs (AMD EPYC).", "RPBE, BEEF-vdW and r²SCAN+rVV10 single points on a slab in VASP, 2 runs (54 to 55 atoms): 4,785 to 16,881 s each on 16 vCPUs (AMD EPYC, Intel Xeon).", "rev-vdW-DF2 test for spin in VASP (54 atoms): 1,312 s on 16 vCPUs (AMD EPYC).", "rev-vdW-DF2 test for spin, force constants of a guest, and single point without it in VASP (55 atoms): 1,842 s on 16 vCPUs (AMD EPYC)."]}